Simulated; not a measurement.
{"formula": "InSnBr3", "space_group": "R-3", "property": "effective masses", "method": {"name": "r²SCAN+rVV10 without spin–orbit coupling or phonons, as the bare bands' conductivity masses, averaged over each edge's carriers at 300 K", "program": "The DFT code and BoltzTraP2 26.3.1", "known_error": "We have no test on bands as narrow as its holes', whose masses depend strongly on the functional, and whose real carriers often hop as small polarons, while in our tests the electrons' masses of 12 semiconductors were 8% off HSE06's."}, "notes": ["A carrier's mass is the harmonic mean over directions.", "The distance to the next band is the least at one k-point, among the states within 0.1 eV of the edge.", "Spin–orbit coupling on its heavy atoms can change the masses markedly.", "Coordinates of k are in the reciprocal axes of the conventional cell.", "The remaining notes are on the crystal's structure and ground state.", "The gap of a halide in r²SCAN+rVV10 is typically 25 to 35% too narrow, by our tests."], "caution": "The crystal's structure or ground state is in some doubt; see the notes after the results.", "values": {"electron_mass_mₑ": 0.89, "electron_masses_by_direction_mₑ": {"in the ab plane": 1.1, "along c": 0.66}, "electron_density_of_states_mass_mₑ": 3.1, "effective_density_of_conduction_states_at_300_K_per_cm3": 1.4e+20, "conduction_bottom_at": "near k = (0.07, 0.58, 0.49)", "distance_to_the_next_conduction_band_eV": 0.08, "hole_mass_mₑ": 3.1, "hole_masses_by_direction_mₑ": {"in the ab plane": 4.1, "along c": 2.1}, "hole_density_of_states_mass_mₑ": 3.3, "effective_density_of_valence_states_at_300_K_per_cm3": 1.5e+20, "valence_top_at": "Γ", "distance_to_the_next_valence_band_eV": 0.62}, "structure": {"cell": {"a": 8.446, "c": 16.679}, "sites": [["In", "6c", 0, 0, 0.1043], ["Sn", "6c", 0, 0, 0.3481], ["Br", "18f", 0.0147, 0.2659, 0.2457]], "relaxed_in": "r²SCAN+rVV10", "starting_structure": "a calculated one from the Alexandria database"}, "ground_state": {"method": "r²SCAN+rVV10", "program": "dft", "energy_above_hull_meV_per_atom": 48, "magnetic_order": "none"}, "notes_on_the_results": {"notes": ["The remaining notes are on the crystal's structure and ground state.", "The crystal's relaxation moved far from the starting structure.", "Another structure of this formula, one from the Materials Project in space group Fmm2, lies 22 meV per atom below the crystal."]}, "run_times": {"this_property": ["r²SCAN+rVV10 single point with band energies, 2 runs (10 atoms, 3×3×3 k-mesh): 5 s (bands at 1 k-point) and 9 s (bands at 30 k-points) on 4 vCPUs (AMD EPYC).", "r²SCAN+rVV10 single point with band energies, 5 runs (10 atoms, 3×3×3 k-mesh): from 8 s (bands at 120 k-points) to 17 s (bands at 320 k-points) on 16 vCPUs (AMD EPYC), summing to 62 s.", "BoltzTraP2, band interpolation and Boltzmann transport (10 atoms, 4 bands, 608 irreducible k-points): 14 s on 4 vCPUs (AMD EPYC).", "Together these used 18 vCPU-minutes."]}}